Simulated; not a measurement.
{"formula": "Ni4Pd15Au", "space_group": "P4/mmm", "property": "a calculation that gave no result", "of": {"calculation": "a Mössbauer calculation", "settings": {"element": "Au"}}, "method": {"name": "a Mössbauer calculation, for the crystal as relaxed in r²SCAN", "program": "dft"}, "notes": ["The remaining notes are on the crystal's structure and ground state.", "r²SCAN can give a metal moments that are too large, or that the real one lacks, and can choose the wrong order."], "caution": "The crystal's structure or ground state is in some doubt; see the notes after the results.", "structure": {"cell": {"a": 3.871, "c": 19.247}, "sites": [["Ni", "2g", 0, 0, 0.2038], ["Ni", "2g", 0, 0, 0.4014], ["Pd", "1c", 0.5, 0.5, 0], ["Pd", "2e", 0, 0.5, 0.5], ["Pd", "2h", 0.5, 0.5, 0.2054], ["Pd", "2h", 0.5, 0.5, 0.4016], ["Pd", "4i", 0, 0.5, 0.1072], ["Pd", "4i", 0, 0.5, 0.3032], ["Au", "1a", 0, 0, 0]], "relaxed_in": "r²SCAN", "starting_structure": "a calculated one from the Alexandria database"}, "ground_state": {"method": "r²SCAN", "program": "dft", "energy_above_hull_meV_per_atom": 32, "magnetic_order": "ferromagnetic", "kind_of_order_is_decided_in_this_method": false}, "notes_on_the_results": {"notes": ["It was stopped before it finished.", "The remaining notes are on the crystal's structure and ground state.", "A distortion to a lower symmetry strains the crystal by up to 0.2% and shifts atoms by up to 0.03 Å, which is averaged out in the structure that is given."]}, "run_times": {"this_calculation": ["r²SCAN single point with electric field gradients (80 atoms, 108 k-points, spin-polarised, 800 eV cutoff): 54 min on 32 vCPUs (Intel Xeon).", "r²SCAN single point with electric field gradients, unfinished (80 atoms, 56 k-points, spin-polarised, 800 eV cutoff): 5.0 h on 32 vCPUs (Intel Xeon).", "Together these used 189 vCPU-hours."]}}